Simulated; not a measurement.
{"formula": "CsPbPuI6", "space_group": "P312", "property": "magnetic ground state among collinear orders", "method": {"name": "r²SCAN+rVV10", "program": "dft", "known_error": "On compounds of Ce, Yb and the actinides in our tests, it told rightly whether a magnet has a net moment or is an antiferromagnet in 29 of 41, and gave moments to 30 of 43 that have no magnetic order."}, "notes": ["The moments are spins alone, and a site's is that within a sphere whose radius is about 0.4 of its atom's shortest bond.", "The values with spin–orbit coupling rest on a further run, with no atom moved and the spins started along c. All the others leave it out. A small change in an actinide's spin doesn't show that the coupling matters little.", "A partly filled 5f shell has several states in r²SCAN, and a calculation can end in one that is up to 0.1 eV per atom above the lowest, with another gap and another ranking of the magnetic orders.", "The moments on plutonium are the spins alone, without the orbital moment, which opposes the spin and is usually as large or larger. The real moments on plutonium, and their order, may be quite different, or they may vanish. With five 5f electrons plutonium's real moment is about 1 μB at most, and with six it is zero, so a larger spin here doesn't mean a larger real moment.", "r²SCAN puts the filled 5f levels of plutonium too high and the empty ones too low, so the real gap may be much wider than r²SCAN's, as it was by 1.5 to 2 eV in our tests of three dioxides.", "With spin–orbit coupling a gap in r²SCAN+rVV10 is usually too narrow, so it needn't be nearer the real one than the gap without."], "caution": "Some of these results are doubtful; see the notes after them.", "structure": {"cell": {"a": 8.206, "c": 7.82}, "sites": [["Cs", "1a", 0, 0, 0], ["Pb", "1d", "1/3", "2/3", 0.5], ["Pu", "1f", "2/3", "1/3", 0.5], ["I", "6l", 0.3896, 0.0106, 0.7387]], "relaxed_in": "r²SCAN+rVV10", "starting_structure": "a calculated one from the Alexandria database"}, "values": {"magnetic_order": "ferromagnetic", "kind_of_order_is_decided_in_this_method": false, "net_moment_μB_per_formula_unit": 5.0, "magnetisation_T": 0.13, "site_moments_μB": {"Pu": 4.93}, "with_spin_orbit": {"sizes_of_spin_moments_μB": {"Pu": 4.76}, "net_spin_moment_μB_per_formula_unit": 4.87}, "without_it_on_the_same_k_points": {"sizes_of_spin_moments_μB": {"Pu": 4.93}, "net_spin_moment_μB_per_formula_unit": 5.0}}, "ground_state": {"method": "r²SCAN+rVV10", "program": "dft", "energy_above_hull_meV_per_atom": 44}, "notes_on_the_results": {"notes": ["The magnetic order is undecided, since the lowest states are too close to rank with confidence. One of them has opposed spins and no net moment, and the values are for another. The spins lie 7.9 Å or more apart and hardly couple, so they would be paramagnetic at all but the lowest temperatures.", "This is the lowest state found from eight collinear starts. With the two compared states relaxed and with the full k-points, the best other state, in which the share of Pu–Pu pairs that are opposed is none at 7.91 Å and 2/3 at 8.15 Å, lies 0.1 meV per Pu higher.", "Parallel spins gain 26 meV per Pu by a distortion that changes the crystal's symmetry, to which an opposed order led, and the comparison allows for that. Much of that gain may come from another filling of the f orbitals, and not from the atoms' moves.", "A distortion to a lower symmetry strains the crystal by up to 1.3% and shifts atoms by up to 0.05 Å, which is averaged out in the structure that is given."]}}